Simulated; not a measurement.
{"formula": "ScPtIn", "space_group": "P-62m", "property": "plasma frequency and Fermi velocity", "method": {"name": "r²SCAN", "program": "The DFT code and BoltzTraP2 26.3.1", "known_error": "In our tests on 28 metals, its plasma frequencies missed the measured ones by 13% in the median and were mostly too high, most of all in the magnets Fe and FeSn, at 1.7 and 2.6 times the measured."}, "notes": ["BoltzTraP2 interpolated the bands from 266 irreducible k-points. The sums over the Fermi surface are at 300 K, without spin–orbit coupling. The plasma frequency is Drude's, unscreened. All electrons are taken to have one mean free path λ, which isn't calculated. Correlations that make electrons heavier are left out."], "caution": "The crystal's structure or ground state is in some doubt; see the notes after the results.", "values": {"plasma_frequency_eV": 3.72, "rms_fermi_velocity_1e5_m_per_s": 3.63, "resistivity_times_mean_free_path_1e-16_ohm_m2": 15.2, "lowest_plasma_frequency_eV": 3.13, "highest_plasma_frequency_eV": 4.68, "resistivity_times_mean_free_path_along_best_axis_1e-16_ohm_m2": 9.44, "resistivity_times_mean_free_path_along_worst_axis_1e-16_ohm_m2": 22.0}, "structure": {"cell": {"a": 7.562, "c": 3.527}, "sites": [["Sc", "3f", 0.3994, 0, 0], ["Pt", "1a", 0, 0, 0], ["Pt", "2d", "1/3", "2/3", 0.5], ["In", "3g", 0.7274, 0, 0.5]], "relaxed_in": "r²SCAN", "starting_structure": "a calculated one from the Materials Project"}, "ground_state": {"method": "r²SCAN", "program": "dft", "energy_above_hull_meV_per_atom": 0, "magnetic_order": "none"}, "notes_on_the_results": {"notes": ["The plasma frequency is 3.13 eV in the ab plane and 4.68 along c, with a root mean square of 3.72.", "The resistivity times λ is 22.0 × 10⁻¹⁶ Ω m² in the ab plane and 9.44 along c, with a harmonic mean of 15.2.", "The remaining notes are on the crystal's structure and ground state.", "Learned potentials relaxed some other structures of this formula and put them higher, and DFT didn't calculate them, so one may still be lower."]}, "run_times": {"this_property": ["r²SCAN single point with band energies, 2 runs (9 atoms, 297 k-points): 14 s (bands at 49 k-points) and 31 s (bands at 120 k-points) on 4 vCPUs (AMD EPYC).", "r²SCAN single point with band energies, 3 runs (9 atoms, 297 k-points): from 17 s (bands at 266 k-points) to 29 s (bands at 320 k-points) on 16 vCPUs, summing to 67 s.", "BoltzTraP2, band interpolation and Boltzmann transport, 3 runs (9 atoms, 6 bands): from 6 s (120 irreducible k-points) to 7 s (266 irreducible k-points) on 4 vCPUs (AMD EPYC), summing to 20 s.", "Together these used 22 vCPU-minutes."]}}